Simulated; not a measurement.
{"formula": "CoNi12Al3", "space_group": "P4/mmm", "property": "plasma frequency and Fermi velocity", "method": {"name": "r²SCAN", "program": "The DFT code and BoltzTraP2 26.3.1", "known_error": "In our tests on 28 metals, its plasma frequencies missed the measured ones by 13% in the median and were mostly too high, most of all in the magnets Fe and FeSn, at 1.7 and 2.6 times the measured."}, "notes": ["BoltzTraP2 interpolated the bands from 1890 irreducible k-points. The sums over the Fermi surface are at 300 K, without spin–orbit coupling. The plasma frequency is Drude's, unscreened. All electrons are taken to have one mean free path λ, which isn't calculated. Correlations that make electrons heavier are left out.", "These are the figures of the magnetic order that is given, and can change much with that order.", "The remaining notes are on the crystal's structure and ground state.", "r²SCAN puts the magnetic metals Cr, Fe and Co too low in energy beside many of their compounds, so one that has been made can seem unstable, most of all where that element is among its competing phases.", "r²SCAN can give a metal moments that are too large, or that the real one lacks, and can choose the wrong order."], "structure": {"cell": {"a": 3.51, "c": 14.123}, "sites": [["Co", "1a", 0, 0, 0], ["Ni", "1c", 0.5, 0.5, 0], ["Ni", "1d", 0.5, 0.5, 0.5], ["Ni", "2h", 0.5, 0.5, 0.2486], ["Ni", "4i", 0, 0.5, 0.1223], ["Ni", "4i", 0, 0.5, 0.3744], ["Al", "1b", 0, 0, 0.5], ["Al", "2g", 0, 0, 0.25]], "relaxed_in": "r²SCAN", "starting_structure": "a calculated one from the Alexandria database"}, "values": {"plasma_frequency_eV": 3.89, "rms_fermi_velocity_1e5_m_per_s": 3.36, "resistivity_times_mean_free_path_1e-16_ohm_m2": 13.1, "lowest_plasma_frequency_eV": 3.1, "highest_plasma_frequency_eV": 4.23, "resistivity_times_mean_free_path_along_best_axis_1e-16_ohm_m2": 11.2, "resistivity_times_mean_free_path_along_worst_axis_1e-16_ohm_m2": 20.2, "spin_polarisation_of_current_percent": 34}, "ground_state": {"method": "r²SCAN", "program": "dft", "energy_above_hull_meV_per_atom": 6, "magnetic_order": "ferromagnetic"}, "notes_on_the_results": {"notes": ["The plasma frequency is 4.23 eV in the ab plane and 3.10 along c, with a root mean square of 3.89.", "The resistivity times λ is 11.2 × 10⁻¹⁶ Ω m² in the ab plane and 20.2 along c, with a harmonic mean of 13.1.", "The mean plasma frequency is 3.19 eV for the majority spin and 2.23 eV for the minority spin, which add in squares. In these sums the two spins have 0.11 and 0.44 states per eV and atom, with root-mean-square velocities of 6.10 and 2.16 × 10⁵ m/s. With one relaxation time, the current's spin polarisation is 34%, in favour of the majority spin."]}, "run_times": {"this_property": ["r²SCAN single point with band energies, 22 runs (16 atoms, 1,176 k-points, spin-polarised): from 50 s (bands at 57 k-points) to 3.0 min (bands at 154 k-points) on 16 vCPUs, summing to 29 min.", "BoltzTraP2, band interpolation and Boltzmann transport, 5 runs (16 atoms): from 13 s (28 bands, 308 irreducible k-points) to 36 s (28 bands, 1,890 irreducible k-points) on 4 vCPUs (Intel Xeon), summing to 96 s.", "Together these used 8.0 vCPU-hours."]}}